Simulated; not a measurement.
{"formula": "Mo2Cr3C2", "space_group": "C2/m", "property": "optical response and colour of a metal", "method": {"name": "r²SCAN", "program": "dft", "known_error": "In our tests on 21 metals, its reflectance near 633 nm missed the measured one by 4 percentage points in the median, but by 19 to 28 in copper, TiN and AuAl₂, and in an earlier test by 38 in VN."}, "notes": ["The spectrum is that of independent particles, without local fields or spin–orbit coupling. The free electrons' damping isn't calculated, but taken as 0.1 eV. The transitions between bands are smeared by 0.1 eV, and their lifetimes, which would smooth peaks and dips, are left out.", "A reflectance is a flat surface's at normal incidence, and the colour is that of its mirror reflection in daylight. They and ε are means over polarisations. The film is free-standing and has that mean ε, and the sunlight is AM1.5G. The sphere is far smaller than the wavelength, and a value for a range is a mean over photon energy.", "These are the figures of the magnetic order that is given, and can change much with that order. The plasma energy and colour can be far off if the moments are false.", "The lowest plasmon is taken as the first energy at which ε₁ rises through zero with an ε₂ under 2, or under 5 if that zero is sharp. The strongest peak of energy loss can lie far higher. Over 8 eV ε₁ often grazes zero, so the plasmon can be many eV wide, and another zero could have counted. Its energy hasn't been tested against measurement.", "The remaining notes are on the crystal's structure and ground state.", "r²SCAN puts the magnetic metals Cr, Fe and Co too low in energy beside many of their compounds, so one that has been made can seem unstable, most of all where that element is among its competing phases."], "caution": "The crystal's structure or ground state is in some doubt; see the notes after the results.", "structure": {"cell": {"a": 8.468, "b": 2.852, "c": 6.698, "beta": 114.85}, "sites": [["Mo", "4i", 0.3375, 0, 0.2093], ["Cr", "2a", 0, 0, 0], ["Cr", "4i", 0.125, 0, 0.4391], ["C", "4i", 0.3591, 0, 0.7624]], "relaxed_in": "r²SCAN", "starting_structure": "a calculated one from the Alexandria database"}, "values": {"unscreened_plasma_energy_of_free_electrons_eV": 3.59, "least_unscreened_plasma_energy_over_polarisations_eV": 2.96, "polarisation_of_plasmon_and_onset": "in the direction in which the crystal conducts best", "lowest_plasmon_eV": 12.05, "interband_onset_eV": null, "reflectance_percent": {"450 nm": 57, "550 nm": 59, "633 nm": 60, "650 nm": 60}, "permittivity_at_633_nm": {"ε1": 3.1, "ε2": 33}, "interband_ε2": {"0.5 eV": 100, "0.75 eV": 71, "1 eV": 52, "1.25 eV": 43, "1.5 eV": 39, "2 eV": 33, "3 eV": 24, "5 eV": 13}, "colour_CIELAB": {"L*": 81, "a*": 1, "b*": 1, "C*": 2}, "sunlight_absorbed_by_an_opaque_piece_percent": 37, "daylight_through_a_10_nm_film_percent": 14, "width_of_hyperbolic_range_eV": 0.0, "absorption_of_a_small_sphere_in_water_um2_per_um3": {"400 to 700 nm": 9.3, "700 to 1350 nm": 3.4}, "mean_interband_ε2_from_800_to_2500_nm": 58}, "ground_state": {"method": "r²SCAN", "program": "dft", "energy_above_hull_meV_per_atom": 139, "magnetic_order": "ferromagnetic", "kind_of_order_is_decided_in_this_method": false}, "notes_on_the_results": {"notes": ["The free electrons' plasma energy is 3.59 eV (4.0 perpendicular to the ab plane, 3.7 along b and 3.0 along a). The plasmon is given for light polarised in the direction in which the crystal conducts best. That polarisation's ε₁ first rises through zero at 1.62 eV, but with an ε₂ of 30 that is too damped to count as a plasmon. The lowest zero that is sharp, or has little loss, is the plasmon at 12.05 eV.", "For light polarised in the direction in which the crystal conducts best, the ε₂ of the transitions between bands is already over 1 at 0.3 eV, the lowest energy that is looked at, so no onset is given. A clear window, in which it stays under 1 just above the plasmon, is looked for only where the plasmon lies under 5 eV.", "At 633 nm, depending on the polarisation, the reflectance runs from 58 to 62%, a contrast of 4 points.", "The absorption of a small sphere of it in water has no strong, clear peak between 0.5 and 5 eV, but rises to 40 μm² per μm³ by 5 eV. The sphere's plasmon needs ε₁ near −3.5 and a small ε₂.", "From 2.15 eV to 3.56 eV, ε₁ is negative for one polarisation and positive for another, and that is the widest of several such stretches. But to count as hyperbolic it has to be larger in size than ε₂ in both, and no such range is 0.05 eV wide. Within that stretch it comes nearest at 3.16 eV, where ε is −2.6 + 26i along b and 2.3 + 23i at 6° from c.", "The remaining notes are on the crystal's structure and ground state.", "The magnetic order is undecided, since the lowest states are too close to rank with confidence. DFT often gives a metal weak moments that the real one lacks, so this one's may not be real."]}, "run_times": {"this_property": ["r²SCAN single point with independent-particle optics (7 atoms, 1,152 k-points, 51 empty bands, spin-polarised): 7.7 min on 16 vCPUs (AMD EPYC)."]}}